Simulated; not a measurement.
{"film": "amorphous Sc₂O₃", "guest": "V", "method": "Plane-wave PAW DFT in our DFT code, at Γ, in fixed periodic cells with one added atom of the guest. Many starts were proposed by a learned potential, and r²SCAN found every structure here, with a cutoff of 330 eV, coarse grids and a held total spin. Energies are single points at those structures, with a free spin and the program's search for lower electronic states, in r²SCAN, r²SCAN+rVV10 and PBEsol at 570 eV, and in HSE06 and DD-PBE0 at 510 eV. (The cutoffs are smooth, and the program's warnings quote their upper ends, 10% higher.) Another method may prefer another site, spin or path than r²SCAN's. DD-PBE0 is PBE0 with 1/ε∞ of exact exchange, here 0.23. A full shell with a wide gap was tested for a magnetic state only in r²SCAN. There is no spin–orbit coupling, and no thermal or zero-point term. A cell's highest filled and lowest empty Kohn–Sham levels are given where they lie at the guest, shifted for its images, which can put them outside the gap.", "cells": "The film is modelled by 6 periodic cells, with no surface, which were chosen from 11 for a low energy and a wide gap. First the learned potential PET-MAD-S 1.6 quenched them from the melt at a median rate of about 300 K/ps, with springs to keep hot anions from pairing. r²SCAN, in an earlier build of our DFT code, then aged each by keeping whichever of over 100 local disturbances lowered it, and r²SCAN+rVV10 relaxed it to zero stress. This record uses 2 of them.", "check_against_measurements": "We found no measured energy of solution or charge level to check these against. Ten ions' bonds in silica, two silicate glasses and As₂Se₃ were a mean of 3.7% from those in X-ray absorption, and mostly too long, which missed our mark of 3%. The measured ions have compensating charges nearby, which these lack, and six are in a glass of another composition.", "known_errors": "Cells scatter by a median 0.14 eV, and in 10 trials another seed's first search moved the stablest energy by a mean of 0.15 eV (each about 6% of a typical one), and at worst by 0.65 eV. In cells four times as large, 9 energies at charge +1 moved by a mean of 0.02 eV (about 1%), 16 at +2 by 0.10 eV (2%), and 10 at higher charges by 0.25 eV (5%), and at worst by 0.53 eV. About a tenth of charged sites have a potential that is centred away from the guest, and can be further off. VASP's r²SCAN, at the same structures, differed from 21 energies of solution by a mean of 0.04 eV (1.5%). A search twice as hard found a site over 0.1 eV lower for 16 of 81 charges, and ended that much higher for 3. Real films have rarer and deeper sites, and other defects, than a few small cells do, and their density may differ.", "film_alone": {"atoms_in_a_cell": {"O": 63, "Sc": 42}, "density_g_per_cm3": 3.88, "r²SCAN_permittivity_at_Γ_as_a_median_of_three_cells": {"static": 20.17, "optical": 4.29}, "gap_at_Γ_eV": {"r²SCAN": 4.35, "r²SCAN+rVV10": 4.34, "PBEsol": 3.83, "HSE06": 5.58, "DD-PBE0": 6.14}}, "definitions": "An energy of solution is that of moving one atom from its own crystal (bcc V, relaxed in each semilocal method on a dense mesh), or from the vacuum, to the lowest site found in a cell. Any electrons go to or from the middle of that method's gap. A real contact sets another Fermi level, and each eV higher adds the charge × 1 eV, so a negative energy needn't mean that the metal dissolves. A charge is the whole cell's, and needn't be the guest's oxidation state. Its images are corrected by Kumagai and Oba's scheme. Charges from 0 to +5 were tried. A learned potential relaxed over 100 starts in a cell, in its voids and its bonds, and at each charge r²SCAN relaxed the lowest few and some others. In cell 2 r²SCAN also started from low sites found there for Ga, Au and Mn. The guest replaces no atom, so a slow reaction with the film could end lower. A charge has values only if r²SCAN leaves no loose electron, hole or spin in the film in at least half of the cells, though the film's own bonds may take up or give a pair of electrons. A level under 0 or over the gap lies in a band. Two of the film's atoms count as bonded up to 0.33 Å over their covalent radii's sum, unless both are Si, Ge, B or P and they share two or more N, O or C neighbours. A bond is listed as broken or made only if their distance also changes by over 0.5 Å, and a metal's contacts with metals, Si or Ge aren't listed.", "stablest_charge_at_mid-gap": {"r²SCAN": "+4", "r²SCAN+rVV10": "+4", "PBEsol": "+4", "HSE06": "+3", "DD-PBE0": "+3"}, "its_mean_energy_of_solution_eV": {"from_its_crystal": {"r²SCAN": -2.24, "r²SCAN+rVV10": -2.37, "PBEsol": -1.79}, "from_the_free_atom": {"r²SCAN": -6.89, "r²SCAN+rVV10": -7.28, "PBEsol": -7.77, "HSE06": -6.6, "DD-PBE0": -6.62}}, "references'_moments_μB": {"the_free_atom": 5.0}, "mean_charge_levels_over_the_valence_edge_eV": {"r²SCAN": {"+5/+4": 1.33, "+4/+3": 2.2, "+3/+2": 2.99, "+2/0": 3.91}, "r²SCAN+rVV10": {"+5/+4": 1.32, "+4/+3": 2.19, "+3/+2": 2.98, "+2/0": 3.91}, "PBEsol": {"+5/+4": 1.48, "+4/+3": 2.21, "+3/+2": 2.86, "+2/0": 3.41}, "HSE06": {"+5/+4": 1.59, "+4/+3": 2.7, "+3/+2": 3.75, "+2/0": 4.7}, "DD-PBE0": {"+5/+4": 1.91, "+4/+3": 3.0, "+3/+2": 4.03, "+2/0": 4.96}}, "methods_agree_on": {"the_stablest_charge": false, "the_sign_from_its_crystal": true, "the_sign_from_the_free_atom": true}, "by_charge": {"0": {"mean_from_its_crystal_eV": {"r²SCAN": 2.06, "r²SCAN+rVV10": 1.93, "PBEsol": 2.44}, "mean_from_the_free_atom_eV": {"r²SCAN": -2.59, "r²SCAN+rVV10": -2.99, "PBEsol": -3.53, "HSE06": -1.83, "DD-PBE0": -1.88}, "r²SCAN_lowest_sites": {"cell 1": {"from_its_crystal_eV": 2.07, "film's_bonds_changed": {"broken": {"Sc–O": 3}, "made": {"Sc–O": 5}}, "neighbours_Å": "O 2.00, O 2.00, O 2.11, O 2.19", "guest's_Bader_charge_e": 0.87, "cell's_moment_μB": 3.0, "guest's_Hirshfeld_moment_μB": 2.37, "atoms_within_3.6_Å_of_the_guest_xyz": "O -1.64 0.25 1.11; O 1.52 1.11 -0.67; O 0.69 -1.11 -1.66; O 0.70 -1.67 1.23; Sc -0.86 -0.29 -2.77; O 1.00 1.59 2.25; Sc 1.13 -2.74 -0.50; Sc -2.29 1.82 -0.75; Sc 0.48 2.82 -1.08; Sc -0.58 0.53 2.98; Sc -2.93 -1.17 0.08; Sc 2.57 -0.23 -1.91; Sc 2.74 1.69 0.89; O -2.21 -1.69 -1.85; O -1.16 3.21 0.16; O -0.61 1.96 -2.76"}, "cell 2": {"from_its_crystal_eV": 2.05, "film's_bonds_changed": {"broken": {"Sc–O": 5}, "made": {"Sc–O": 5}}, "neighbours_Å": "O 2.04, O 2.12, O 2.12, O 2.14, O 2.17, Sc 2.71", "guest's_Bader_charge_e": 0.99, "cell's_moment_μB": 3.0, "guest's_Hirshfeld_moment_μB": 2.41, "atoms_within_3.6_Å_of_the_guest_xyz": "O 1.07 1.67 -0.45; O -0.98 -1.88 0.04; O 1.83 -1.05 -0.23; O -1.93 0.83 -0.41; O 0.31 0.76 2.01; Sc 0.28 -2.15 -1.62; Sc -0.63 2.32 -1.48; Sc 1.79 0.69 -2.22; Sc -2.66 -1.11 -0.84; Sc 1.92 1.95 1.26; Sc 0.50 -0.69 3.28; O -1.57 -1.50 -2.66"}}}, "+2": {"mean_from_its_crystal_eV": {"r²SCAN": -1.41, "r²SCAN+rVV10": -1.55, "PBEsol": -0.55}, "mean_from_the_free_atom_eV": {"r²SCAN": -6.06, "r²SCAN+rVV10": -6.46, "PBEsol": -6.52, "HSE06": -5.65, "DD-PBE0": -5.67}, "r²SCAN_lowest_sites": {"cell 1": {"from_its_crystal_eV": -1.31, "charge_correction_in_that_eV": 0.34, "film's_bonds_changed": {"broken": {"Sc–O": 5}, "made": {"Sc–O": 4}}, "neighbours_Å": "O 2.03, O 2.08, O 2.09, O 2.14, O 2.20, O 2.24", "guest's_Bader_charge_e": 1.53, "cell's_moment_μB": 3.0, "guest's_Hirshfeld_moment_μB": 2.35, "highest_filled_level": {"over_the_film's_valence_edge_eV": 2.46, "share_on_the_guest": 0.73}, "atoms_within_3.6_Å_of_the_guest_xyz": "O 1.46 0.56 -1.30; O -1.46 -0.51 1.39; O -1.20 1.61 -0.59; O 1.14 -1.80 0.25; O -0.96 -0.99 -1.72; O 0.77 1.33 1.63; Sc 0.56 2.45 -1.34; Sc -0.46 -2.33 1.66; Sc -1.10 2.38 1.34; Sc -2.68 -1.25 -0.30; Sc 0.68 -0.25 -3.01; Sc 2.83 -0.98 -0.83; Sc 0.20 -2.86 -1.29; O -1.36 -2.98 0.00; Sc 0.25 0.26 3.27; Sc -2.26 1.30 -2.41; O 0.41 3.53 0.33; O 1.56 -2.00 -2.51"}, "cell 2": {"from_its_crystal_eV": -1.52, "charge_correction_in_that_eV": 0.22, "film's_bonds_changed": {"broken": {"Sc–O": 22}, "made": {"Sc–O": 26}}, "neighbours_Å": "O 1.99, O 2.08, O 2.08, O 2.12, O 2.19, O 2.24", "guest's_Bader_charge_e": 1.61, "cell's_moment_μB": 3.0, "guest's_Hirshfeld_moment_μB": 2.32, "highest_filled_level": {"over_the_film's_valence_edge_eV": 3.17, "share_on_the_guest": 0.77}, "atoms_within_3.6_Å_of_the_guest_xyz": "O -1.61 -0.95 -0.69; O 0.56 -1.10 1.68; O -1.41 1.07 1.10; O 1.43 -0.99 -1.22; O 1.71 1.23 0.62; O -0.16 1.51 -1.65; Sc 2.07 0.96 -1.47; Sc -1.42 2.51 -0.19; Sc 1.85 -2.42 0.22; Sc -2.94 -0.21 0.80; Sc 1.37 0.41 2.77; O -2.33 -1.86 1.91"}}}, "+3": {"mean_from_its_crystal_eV": {"r²SCAN": -2.22, "r²SCAN+rVV10": -2.35, "PBEsol": -1.49}, "mean_from_the_free_atom_eV": {"r²SCAN": -6.87, "r²SCAN+rVV10": -7.27, "PBEsol": -7.47, "HSE06": -6.6, "DD-PBE0": -6.62}, "r²SCAN_lowest_sites": {"cell 1": {"from_its_crystal_eV": -2.08, "charge_correction_in_that_eV": 0.64, "film's_bonds_changed": {"broken": {"Sc–O": 10}, "made": {"Sc–O": 9}}, "neighbours_Å": "O 1.87, O 1.94, O 1.96, O 1.97, O 2.01, O 2.36", "guest's_Bader_charge_e": 1.88, "cell's_moment_μB": 2.0, "guest's_Hirshfeld_moment_μB": 1.65, "highest_filled_level": {"over_the_film's_valence_edge_eV": 1.96, "share_on_the_guest": 0.72}, "lowest_empty_level": {"over_the_film's_valence_edge_eV": 3.17, "share_on_the_guest": 0.68}, "atoms_within_3.6_Å_of_the_guest_xyz": "O -1.24 -1.09 0.90; O 1.40 -1.32 0.24; O -0.83 1.74 -0.35; O -0.76 -0.69 -1.68; O 0.49 0.70 1.82; O 1.69 0.67 -1.50; Sc 0.40 -2.79 -0.72; Sc -1.00 -0.34 2.74; Sc 2.35 -0.23 1.82; Sc 0.59 2.43 -1.67; Sc 0.74 -0.41 -3.02; Sc -2.20 1.06 -1.99; Sc 0.71 2.69 1.52; Sc -2.85 -2.11 0.25; Sc 3.08 -1.45 -1.17"}, "cell 2": {"from_its_crystal_eV": -2.36, "charge_correction_in_that_eV": 0.52, "film's_bonds_changed": {"broken": {"Sc–O": 21}, "made": {"Sc–O": 26}}, "neighbours_Å": "O 1.85, O 1.97, O 1.99, O 2.05, O 2.06, O 2.37", "guest's_Bader_charge_e": 1.92, "cell's_moment_μB": 2.0, "guest's_Hirshfeld_moment_μB": 1.64, "highest_filled_level": {"over_the_film's_valence_edge_eV": 2.27, "share_on_the_guest": 0.7}, "lowest_empty_level": {"over_the_film's_valence_edge_eV": 3.32, "share_on_the_guest": 0.71}, "atoms_within_3.6_Å_of_the_guest_xyz": "O -1.46 -0.89 -0.70; O 0.61 -0.98 1.60; O 1.29 1.39 0.62; O 1.48 -0.81 -1.17; O -1.41 1.12 1.01; O -0.05 1.63 -1.73; Sc 2.05 1.15 -1.48; Sc -1.21 2.63 -0.20; Sc -2.94 -0.10 0.81; Sc 1.99 -2.31 0.20; Sc 1.43 0.56 2.73; O -2.22 -1.74 1.88"}}}, "+4": {"mean_from_its_crystal_eV": {"r²SCAN": -2.24, "r²SCAN+rVV10": -2.37, "PBEsol": -1.79}, "mean_from_the_free_atom_eV": {"r²SCAN": -6.89, "r²SCAN+rVV10": -7.28, "PBEsol": -7.77, "HSE06": -6.51, "DD-PBE0": -6.55}, "r²SCAN_lowest_sites": {"cell 1": {"from_its_crystal_eV": -1.9, "charge_correction_in_that_eV": 1.21, "film's_bonds_changed": {"broken": {"Sc–O": 12}, "made": {"Sc–O": 9}}, "neighbours_Å": "O 1.80, O 1.84, O 1.84, O 1.90, O 1.95, O 2.54", "guest's_Bader_charge_e": 2.14, "cell's_moment_μB": 1.0, "guest's_Hirshfeld_moment_μB": 0.88, "highest_filled_level": {"over_the_film's_valence_edge_eV": 0.97, "share_on_the_guest": 0.7}, "lowest_empty_level": {"over_the_film's_valence_edge_eV": 2.04, "share_on_the_guest": 0.71}, "atoms_within_3.6_Å_of_the_guest_xyz": "O -1.20 -1.01 0.88; O -0.68 1.66 -0.41; O 1.39 -1.20 0.15; O -0.63 -0.69 -1.66; O 0.53 0.72 1.73; O 1.84 0.70 -1.61; Sc -0.96 -0.29 2.77; Sc 0.48 -2.80 -0.81; Sc 2.43 -0.17 1.77; Sc 0.73 2.45 -1.74; Sc -2.14 1.12 -2.07; Sc 0.77 2.74 1.48; Sc 0.83 -0.38 -3.09; Sc -2.81 -2.07 0.21"}, "cell 2": {"from_its_crystal_eV": -2.59, "charge_correction_in_that_eV": 1.02, "film's_bonds_changed": {"broken": {"Sc–O": 20}, "made": {"Sc–O": 24}}, "neighbours_Å": "O 1.71, O 1.84, O 1.89, O 2.00, O 2.06", "guest's_Bader_charge_e": 2.13, "cell's_moment_μB": 1.0, "guest's_Hirshfeld_moment_μB": 0.88, "highest_filled_level": {"over_the_film's_valence_edge_eV": 1.23, "share_on_the_guest": 0.67}, "lowest_empty_level": {"over_the_film's_valence_edge_eV": 2.65, "share_on_the_guest": 0.67}, "atoms_within_3.6_Å_of_the_guest_xyz": "O -1.15 -0.83 -0.96; O 0.62 -0.79 1.54; O 0.97 1.60 0.23; O -1.45 1.14 0.79; O 1.55 -0.65 -1.18; O -0.03 1.89 -2.18; Sc 1.97 1.28 -1.71; Sc -1.06 2.68 -0.42; Sc 2.10 -2.24 0.00; Sc -3.05 0.02 0.76; O -2.16 -1.63 1.71; Sc 1.54 0.61 2.77; Sc -0.31 -2.46 2.57"}}}, "+5": {"mean_from_its_crystal_eV": {"r²SCAN": -1.4, "r²SCAN+rVV10": -1.53, "PBEsol": -1.36}, "mean_from_the_free_atom_eV": {"r²SCAN": -6.05, "r²SCAN+rVV10": -6.44, "PBEsol": -7.33, "HSE06": -5.31, "DD-PBE0": -5.39}, "r²SCAN_lowest_sites": {"cell 1": {"from_its_crystal_eV": -0.84, "charge_correction_in_that_eV": 1.94, "film's_bonds_changed": {"broken": {"Sc–O": 11}, "made": {"Sc–O": 9}}, "neighbours_Å": "O 1.69, O 1.79, O 1.81, O 1.84, O 1.87, O 2.72", "guest's_Bader_charge_e": 2.33, "cell's_moment_μB": 0, "lowest_empty_level": {"over_the_film's_valence_edge_eV": 1.25, "share_on_the_guest": 0.69}, "atoms_within_3.6_Å_of_the_guest_xyz": "O -1.20 -0.84 0.84; O 1.40 -1.11 0.10; O -0.49 -0.61 -1.64; O -0.57 1.68 -0.46; O 0.59 0.78 1.59; O 1.98 0.74 -1.71; Sc -0.90 -0.16 2.81; Sc 0.59 -2.78 -0.91; Sc 2.51 -0.11 1.72; Sc 0.84 2.48 -1.79; Sc -2.07 1.23 -2.13; Sc 0.84 2.83 1.43; Sc 0.94 -0.31 -3.17; Sc -2.79 -2.03 0.15; O -3.21 -0.68 -1.47"}, "cell 2": {"from_its_crystal_eV": -1.96, "charge_correction_in_that_eV": 1.69, "film's_bonds_changed": {"broken": {"Sc–O": 21}, "made": {"Sc–O": 24}}, "neighbours_Å": "O 1.71, O 1.73, O 1.86, O 1.88, O 1.90", "guest's_Bader_charge_e": 2.32, "cell's_moment_μB": 0, "lowest_empty_level": {"over_the_film's_valence_edge_eV": 1.88, "share_on_the_guest": 0.66}, "atoms_within_3.6_Å_of_the_guest_xyz": "O -1.13 -0.94 -0.87; O 0.47 -0.69 1.51; O 1.40 -0.54 -1.11; O 0.92 1.64 0.10; O -1.43 1.14 0.53; Sc -1.02 2.72 -0.63; Sc 1.96 1.30 -1.87; O 0.01 1.91 -2.37; Sc -3.05 -0.01 0.58; O -2.16 -1.65 1.58; Sc 2.15 -2.29 -0.24; Sc 1.60 0.67 2.67; Sc -0.33 -2.51 2.44"}}}}, "charges_with_no_value": {"+1": "In r²SCAN an electron lies in the film, away from the guest, in most or all of the cells."}, "doubts": ["Some of these results are doubtful; see the notes after them."], "notes_on_the_results": {"doubts": ["At charge 0 in cell 1, in r²SCAN, r²SCAN+rVV10, HSE06 and DD-PBE0, an electron lies in the film, away from the guest."]}, "run_times": ["the guest's starting places, by geometry alone, 2 runs: 6 to 8 s each on 4 vCPUs (AMD EPYC 9755).", "relaxations with a learned potential, and not DFT, 24 runs (106 atoms): 5 to 16 s each on one shared H100.", "relaxations at each charge, in r²SCAN at the searches' cutoff, in our DFT code, 2 runs (106 atoms): 192 to 266 s each on one H100.", "relaxations at each charge, in r²SCAN at the searches' cutoff, in our DFT code, 7 runs (106 atoms): 221 to 2,636 s each on 4 vCPUs (AMD EPYC 9755).", "single points in r²SCAN, then r²SCAN+rVV10, then PBEsol, with the search for lower states, in our DFT code, 12 runs (105 to 106 atoms): 90 to 791 s each on 8 vCPUs (AMD EPYC, AMD EPYC 9755).", "single points in HSE06, then DD-PBE0, with the search for lower states, in our DFT code, 2 runs (105 atoms): 17 to 23 s each on one H200.", "relaxations of the film with the guest taken out, in r²SCAN at the searches' cutoff, in our DFT code, 3 runs (105 atoms): 447 to 1,366 s each on 4 vCPUs (AMD EPYC 9755).", "single points in r²SCAN, with the search for lower states, in our DFT code, 3 runs (105 atoms): 193 to 542 s each on 8 vCPUs (AMD EPYC 9755).", "single points in HSE06, then DD-PBE0, with the search for lower states, in our DFT code, 10 runs (106 atoms): 18 to 54 s each on one H100.", "the free atom in r²SCAN, in our DFT code (1 atoms): 92 s on 8 vCPUs (AMD EPYC).", "the free atom in r²SCAN+rVV10, in our DFT code (1 atoms): 97 s on 8 vCPUs (AMD EPYC).", "the free atom in PBEsol, in our DFT code (1 atoms): 85 s on 8 vCPUs (AMD EPYC).", "the free atom in HSE06, in our DFT code (1 atoms): 114 s on 8 vCPUs (AMD EPYC).", "the free atom in DD-PBE0, in our DFT code (1 atoms): 277 s on 8 vCPUs (AMD EPYC 9755).", "the guest's own crystal, relaxed in r²SCAN, in our DFT code (1 atoms): 15 s on 8 vCPUs (AMD EPYC).", "the guest's own crystal, relaxed in r²SCAN+rVV10, in our DFT code (1 atoms): 14 s on 8 vCPUs (AMD EPYC).", "the guest's own crystal, relaxed in PBEsol, in our DFT code (1 atoms): 9 s on 8 vCPUs (AMD EPYC)."]}